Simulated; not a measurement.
{"formula": "Ag2Ni3(HPO4)(PO4)2", "space_group": "Ima2", "property": "electric field gradients and quadrupole couplings", "method": {"name": "r²SCAN+U (U = 2.4 eV on Ni)", "program": "our DFT code", "known_error": "In our tests on 74 crystals, none a known magnet or with a U, 83 quadrupole couplings lay typically 10% from the measured ones, but small ones can be far off, and in four salts with nearly degenerate d orbitals Fe's Mössbauer splittings were mostly 1.6 to 3 times too large."}, "notes": ["The gradients are for atoms at rest. Vzz is the tensor's principal value of largest size. A coupling is the size of eQVzz/h, for the isotope's tabulated quadrupole moment Q (Stone, IAEA, INDC(NDS)-0833, 2021). A site's number counts its element's sites in the structure's order.", "The gradients are those of the magnetic state, whose order, uneven filling of the orbitals or slight distortion can give a site a gradient or an asymmetry that the structure's symmetry forbids. Where it makes a site's atoms differ, the largest is given. An NQR line leaves out the hyperfine field of that order, which would split it.", "Our tests had no ²H. Where water or a CH₃, NH₃ or NH₄ group turns, a measured coupling is an average, and can be far smaller.", "The remaining notes are on the crystal's structure and ground state.", "In our tests on oxides of divalent Mn or Ni, the gap in r²SCAN with a U was mostly too narrow, by up to 1.8 eV.", "r²SCAN+U can choose the wrong magnetic order, or give one to a crystal that really has none."], "caution": "Some of these results are doubtful; see the notes after them.", "structure": {"cell": {"a": 13.283, "b": 6.511, "c": 10.575}, "sites": [["Ag", "4a", 0, 0, 0], ["Ag", "4b", 0.25, 0.0903, 0.0019], ["Ni", "4a", 0, 0, 0.4997], ["Ni", "8c", 0.1282, 0.7471, 0.7566], ["H", "4b", 0.25, 0.5406, 0.1878], ["P", "4b", 0.25, 0.5626, 0.9902], ["P", "8c", 0.0741, 0.2472, 0.2482], ["O", "4b", 0.25, 0.6694, 0.1352], ["O", "4b", 0.25, 0.7404, 0.8942], ["O", "8c", 0.0025, 0.7129, 0.8608], ["O", "8c", 0.005, 0.713, 0.1395], ["O", "8c", 0.1361, 0.0584, 0.2136], ["O", "8c", 0.1383, 0.0654, 0.78], ["O", "8c", 0.1548, 0.0617, 0.4907]], "relaxed_in": "r²SCAN+U (U = 2.4 eV on Ni)", "starting_structure": "a calculated one from the Open Quantum Materials Database"}, "values": {"sites": {"Ag1": {"Vzz_1e21_V_per_m2": 17.7, "asymmetry": 0.19}, "Ag2": {"Vzz_1e21_V_per_m2": 3.6, "asymmetry": 0.75}, "Ni1": {"Vzz_1e21_V_per_m2": 3.99, "asymmetry": 0.05, "isotope": "61Ni", "quadrupole_coupling_size_MHz": 15.6, "highest_NQR_line_MHz": 7.81}, "Ni2": {"Vzz_1e21_V_per_m2": -1.91, "asymmetry": 0.75, "isotope": "61Ni", "quadrupole_coupling_size_MHz": 7.5, "highest_NQR_line_MHz": 4.08}, "H": {"Vzz_1e21_V_per_m2": 2.6, "asymmetry": 0.24, "isotope": "2H", "quadrupole_coupling_size_MHz": 0.18, "highest_NQR_line_MHz": 0.145}, "P1": {"Vzz_1e21_V_per_m2": 7.32, "asymmetry": 0.48}, "P2": {"Vzz_1e21_V_per_m2": -3.07, "asymmetry": 0.88}, "O1": {"Vzz_1e21_V_per_m2": -10.1, "asymmetry": 0.74, "Vzz_axis": "along a", "isotope": "17O", "quadrupole_coupling_size_MHz": 6.27, "highest_NQR_line_MHz": 1.73}, "O2": {"Vzz_1e21_V_per_m2": 7.79, "asymmetry": 0.02, "Vzz_axis": "towards a neighbouring P", "isotope": "17O", "quadrupole_coupling_size_MHz": 4.82, "highest_NQR_line_MHz": 1.45}, "O3": {"Vzz_1e21_V_per_m2": 8.73, "asymmetry": 0.41, "Vzz_axis": "towards a neighbouring P", "isotope": "17O", "quadrupole_coupling_size_MHz": 5.4, "highest_NQR_line_MHz": 1.57}, "O4": {"Vzz_1e21_V_per_m2": 8.47, "asymmetry": 0.53, "Vzz_axis": "towards a neighbouring P", "isotope": "17O", "quadrupole_coupling_size_MHz": 5.24, "highest_NQR_line_MHz": 1.5}, "O5": {"Vzz_1e21_V_per_m2": 9.73, "asymmetry": 0.55, "Vzz_axis": "towards a neighbouring P", "isotope": "17O", "quadrupole_coupling_size_MHz": 6.02, "highest_NQR_line_MHz": 1.72}, "O6": {"Vzz_1e21_V_per_m2": 9.49, "asymmetry": 0.21, "Vzz_axis": "towards a neighbouring P", "isotope": "17O", "quadrupole_coupling_size_MHz": 5.87, "highest_NQR_line_MHz": 1.75}, "O7": {"Vzz_1e21_V_per_m2": 8.31, "asymmetry": 0.6, "Vzz_axis": "towards a neighbouring P", "isotope": "17O", "quadrupole_coupling_size_MHz": 5.14, "highest_NQR_line_MHz": 1.45}}}, "ground_state": {"method": "r²SCAN+U", "program": "our DFT code", "energy_above_hull_meV_per_atom": 42, "magnetic_order": "antiferromagnetic", "kind_of_order_is_decided_in_this_method": false}, "notes_on_the_results": {"notes": ["By Löwdin's projections, O1's p orbital along the axis of Vzz holds 1.86 electrons, and the two across it 1.60 each on average; O5's p orbital along the axis of Vzz holds 1.57 electrons, and the two across it 1.79 each on average; O6's p orbital along the axis of Vzz holds 1.57 electrons, and the two across it 1.79 each on average. These counts move charge from anions to cations, so they compare only between sites with like neighbours, and to about 0.03 electron. In our tests such counts followed large changes of a gradient, but not always those of about 10%.", "The gradient at Ni1 and Ni2 is less sure than the known error says. In our repeats of gradients over 0.3 × 10²¹ V/m² that passed our other checks, our DFT code's and VASP's sizes differed by over a quarter at 17 of 48 sites of Ni and 12 of 44 of Ir, against 4% of all others.", "Where the asymmetry is near 1, Vzz's sign and axis say little.", "The remaining notes are on the crystal's structure and ground state.", "The magnetic order is undecided, since the lowest states are too close to rank with confidence."]}, "run_times": {"this_property": ["Our DFT code, r²SCAN+U single point with electric field gradients (42 atoms, 96 k-points, spin-polarised): 2.7 min on 16 vCPUs (AMD EPYC).", "Our DFT code, r²SCAN+U single point (42 atoms, 96 k-points, spin-polarised): 3.6 min on 16 vCPUs (AMD EPYC).", "Together these used 1.7 vCPU-hours."]}}